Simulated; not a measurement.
{"formula": "CaAg(SeO4)2", "space_group": "C2/m", "property": "altermagnetism and spin splitting", "method": {"name": "r²SCAN", "program": "dft", "known_error": "Its classing of a given order agreed with a second analysis for all 137 antiferromagnets in our tests, so it is as sure as the calculated order and structure."}, "notes": ["These values belong to the calculated collinear order, which may well not be the real one, and another order would have others.", "In the calculated order, spins are opposed in half of the Ag–Ag pairs at 5.09 Å and in all at 5.75 Å. The real crystal's pattern can be another.", "The remaining notes are on the crystal's structure and ground state.", "r²SCAN can choose the wrong magnetic order, or give one to a crystal that really has none."], "caution": "The crystal's structure or ground state is in some doubt; see the notes after the results.", "structure": {"cell": {"a": 8.411, "b": 5.752, "c": 7.362, "beta": 94.75}, "sites": [["Ag", "2a", 0, 0, 0], ["Ca", "2c", 0, 0, 0.5], ["Se", "4i", 0.3591, 0, 0.2421], ["O", "4i", 0.25, 0, 0.0441], ["O", "4i", 0.2587, 0, 0.4216], ["O", "8j", 0.0273, 0.2648, 0.7505]], "relaxed_in": "r²SCAN", "starting_structure": "a calculated one, made by putting other elements into a structure from the Materials Project or the Crystallography Open Database and relaxing it with the learned potential PET-OMat"}, "values": {"is_altermagnet": false, "largest_spin_moment_within_a_sphere_μB": 0.48}, "ground_state": {"method": "r²SCAN", "program": "dft", "energy_above_hull_meV_per_atom": 34, "magnetic_order": "antiferromagnetic"}, "notes_on_the_results": {"notes": ["It isn't an altermagnet, since a translation takes one spin's atoms to the other's, which makes the two spins' bands the same at every k-point. None of the orders that were searched is one.", "The remaining notes are on the crystal's structure and ground state.", "Without a U, the gap in r²SCAN of a compound with moments on an open d shell can be several times too narrow."]}}